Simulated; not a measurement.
{"formula": "Na2HoIO6", "space_group": "P2_1/c", "property": "refractive index and optical absorption", "method": {"name": "r²SCAN by independent particles, moved to HSE06's gap, without excitons, local fields, phonons or spin–orbit coupling", "program": "our DFT code", "known_error": "We have no test with 4f electrons held in the core, and in our tests on 54 other crystals with direct gaps over 1.2 eV, it missed the refractive index measured below the gap by 3% on average."}, "notes": ["If p, d or f levels of I form a band edge, spin–orbit coupling mixes them, which can brighten a weak or forbidden transition, though not one that parity forbids. The 4f electrons of Ho are held in the core, so every transition from or to them is missing, and the real crystal can absorb light below these onsets.", "The remaining notes are on the crystal's structure and ground state.", "Ho is calculated as trivalent, with its 4f electrons held in the core, so their moment and levels are left out. Its PAW file is pslibrary's, regenerated with an added f projector that was set by agreement with VASP.", "The gap in r²SCAN is usually too narrow, but the 4f levels that are left out, above all Pr's and Tb's, can really lie inside a wide gap, and make the real one narrower still.", "The ground state's values with spin–orbit coupling are our DFT code's without it, plus the changes that VASP finds in r²SCAN, since our DFT code can't add it with our PAW files that hold 4f electrons in the core."], "structure": {"cell": {"a": 5.557, "b": 5.66, "c": 9.674, "beta": 124.91}, "sites": [["Na", "4e", 0.258, 0.0372, 0.7495], ["Ho", "2a", 0, 0, 0], ["I", "2d", 0.5, 0, 0.5], ["O", "4e", 0.1848, 0.027, 0.2726], ["O", "4e", 0.2712, 0.6866, 0.0431], ["O", "4e", 0.3679, 0.2281, 0.0485]], "relaxed_in": "r²SCAN", "starting_structure": "a calculated one from the Alexandria database"}, "values": {"refractive_index_at_long_wavelengths": 1.79, "electronic_permittivity": 3.22, "refractive_index_at_589_nm": 1.82, "birefringence_at_long_wavelengths": 0.002, "birefringence_at_589_nm": 0.002, "abbe_number": 45, "onset_of_direct_absorption_at_1_per_μm_eV": 5.02, "onset_above_band_gap_eV": 0.35, "onset_of_direct_absorption_at_10_per_μm_eV": 5.7, "direct_absorption_at_589_nm_per_μm": 0, "efficiency_of_an_ideal_solar_cell_0.5_μm_thick_by_direct_absorption_percent": 0.0}, "ground_state": {"method": "r²SCAN", "program": "our DFT code", "energy_above_hull_meV_per_atom": 0, "magnetic_order_without_4f_moments": "none"}, "notes_on_the_results": {"notes": ["Every transition is moved up by 1.18 eV, which makes the least direct gap 4.67 eV, as in HSE06. That is also its band gap.", "The transition across r²SCAN's least direct gap, at Γ, is forbidden or nearly so: its Kane energy 2|p|²/m is under 0.01 eV. The first transition at that point whose mean Kane energy is 1 eV or more lies 0.95 eV higher.", "Direct absorption that is under 1 per μm, but can still matter in a thick piece, begins at the least direct gap of 4.67 eV.", "The polarisations' onsets lie close together: their spread, from where one reaches 1 per μm to where all do, is 0.08 eV.", "Up to 12 eV, the mean ε₂, smoothed by 0.1 eV, has peaks of 2.1 at 6.4 eV, 0.81 at 7.4 eV, 2.4 at 8.4 eV and 5.3 at 10.6 eV.", "The onsets share the error of HSE06's gap. In our tests on crystals other than halides to which it gave 4 to 6 eV, HSE06 missed 14 measured band gaps by 0.4 eV on average, nearly always too narrow, and 28 edges of absorption by as much, either way."]}, "run_times": {"this_property": ["Our DFT code, HSE06 single point with band energies (20 atoms, 24 k-points, bands at 4 k-points): 90 s on 16 vCPUs (Intel Xeon).", "Our DFT code, r²SCAN single point with independent-particle optics (20 atoms, 72 k-points, 36-point k-mesh for the optics, 148 bands, k·p interpolation between the k-points): 36 s on 4 vCPUs (AMD EPYC).", "Our DFT code, r²SCAN single point with independent-particle optics (20 atoms, 72 k-points, 1 k-point for the optics, 41 empty bands): 14 s on 4 vCPUs (AMD EPYC).", "Together these used 27 vCPU-minutes."]}}